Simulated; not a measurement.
{"step": "HF* → F* + H*", "face": "NiAl(110)", "about": "Part of a network of reactions for the thermal atomic layer deposition of NiAl on itself. The slab was cut from the crystal at rev-vdW-DF2's lattice (a = 2.881 Å), and is 6.2 Å thick, with its lowest 50% of atoms held and Al and Ni outermost. In rev-vdW-DF2 it had the lowest surface energy of 8 endings of 5 low-index faces that aren't polar, each in its smallest cell, at chemical potentials midway between those of the film's equilibria with its two neighbouring solids. In rev-vdW-DF2's tests of this slab with Cl, CO and an adatom, a finer k-mesh than the energies' moved an energy of adsorption by up to 0.02 eV (1.2%), a wider cell (where the site was the same) by 0.01 eV (1.1%), and more held layers by 0.04 eV (2.9%), where the percentages are of those energies' mean size.", "method": "Plane-wave PAW DFT in our DFT code. rev-vdW-DF2 made the structures and vibrations, from starts that learned potentials proposed, and r²SCAN+rVV10, optB88-vdW and RPBE are single points on those structures. optB88-vdW is close kin to rev-vdW-DF2, so their agreement shows little, and RPBE has no dispersion, so it binds large fragments too weakly. A star marks what is adsorbed. Each fragment is alone in its cell on a clean face, where a film that grows is crowded and rough. Energies are electronic, with no zero-point energy unless they say so. The slab is Al32Ni32, with its lowest 32 atoms held, in a cell of 0.94 nm² by 22.5 Å, with a dipole correction. Its k-mesh is 2×2 shifted for structures and 3×3 for energies, which are extrapolated from a Gaussian smearing of 0.2 eV. Each energy had a search for lower electronic states. rev-vdW-DF2's also tested for a magnet, and the other methods have spin only where it found one. Wavenumbers are with the slab held still, so by the reduced mass the stretch of a bond to one of its atoms is too low, by up to about half where that atom is much the lighter. Reactants and products are each at their lowest found, and apart, from runs that aren't among those timed here. Free molecules and solids were relaxed in rev-vdW-DF2 too, in cells and meshes of their own, and each method has one cutoff for them and the slab. Atoms count as bonded within 1.22 times the sum of their covalent radii plus 0.1 Å, and hollows of different stacking aren't told apart.", "search": "The learned potential PET-MAD began 18 scans and 40 guesses with the bonds half made, and refined the lowest, which it also tried at 24 other places. Another learned potential climbed from 32 copies of the lowest tops. DFT tried 2 of the lowest paths, and a lower one may exist. Moves between sites and conformers are taken to be faster than the step. One calculator jumped between all these structures, which is the likely cause of any warning on its trajectory's energy.", "known_errors": ["Against 15 barriers of small molecules on Ru, Rh, Ir and NiAl, derived from measurements (three are those of functionals that match molecular beams, one of them RPBE), the mean absolute error was 0.41 eV (46% of the mean size) in rev-vdW-DF2, 0.50 (55%) in r²SCAN+rVV10, 0.35 (39%) in optB88-vdW and 0.16 (18%) in RPBE. On average rev-vdW-DF2 put the 7 from the gas 0.56 eV (77%) too low, the 5 splittings on the surface 0.29 eV (31%) too low and the 3 recombinations 0.28 eV (22%) too high. In rev-vdW-DF2, 29 differences between them of over 0.2 eV (0.87 on average) were 58% off, and 86% had the right sign. So rev-vdW-DF2 missed our pass mark (0.2 eV and 25%, with differences under 50% off and 85% right in sign). RPBE met it. Trends between faces are barely tested. No measured case had a halogen, a precursor or a large ligand, or was on Mo or a silicide.", "A random 162 steps were searched again on PET-MAD alone, about three times as hard and from another seed. In rev-vdW-DF2 its top was over 0.1 eV lower (about 14% of a typical barrier) in 24, and that much higher in 11. Only 10 of the lower ones were converged saddles that lead to the products, and those were at most 0.5 eV lower.", "As a test of the program alone, VASP made r²SCAN+rVV10 single points on the same structures for 1099 steps of smaller fragments without spin. Its barriers differed from our DFT code's by a mean 0.004 eV (0.6% of their mean size), and by at most 0.03."], "outcome": "The top is a saddle that was converged on DFT's forces, with a negative curvature along its mode. DFT relaxations from its two sides gave the structures before and after it. Those could stop at 0.05 eV/Å, so either may be a shelf and no true minimum.", "top_above_the_reactants_eV": {"rev-vdW-DF2": 0.11, "r²SCAN+rVV10": 0.1, "optB88-vdW": 0.11, "RPBE": 0.24, "range": "0.14 eV, 100% of their mean size (0.01 eV without RPBE)"}, "top_above_the_free_molecule_eV": {"rev-vdW-DF2": -0.13, "r²SCAN+rVV10": -0.17, "optB88-vdW": -0.13, "RPBE": 0.23, "range": "0.40 eV, 242% of their mean size (0.04 eV without RPBE)", "signs": "differ, but only by RPBE's"}, "reaction_energy_eV": {"rev-vdW-DF2": -1.07, "r²SCAN+rVV10": -1.18, "optB88-vdW": -1.14, "RPBE": -0.93, "range": "0.25 eV, 23% of their mean size (0.11 eV without RPBE)", "signs": "agree"}, "rates": {"about": "By transition-state theory, at kT/h over the highest in free energy of the top and the two sides, with no tunnelling, diffusion or count of equivalent paths. Where two fragments meet, a constant is per site, and is to be multiplied by both coverages. The adsorbate's atoms vibrate harmonically on a rigid slab, with imaginary modes and those under 50 cm⁻¹ raised to that, which understates the entropy of what is loosely bound.", "°C": [200, 300, 400], "forward": {"rev-vdW-DF2_zero_point_change_to_the_top_eV": -0.12, "rev-vdW-DF2_prefactor_over_the_top_at_300_°C_per_s": "5.0e+11", "log10_rate_constant_per_s": {"rev-vdW-DF2": [11.9, 11.9, 11.8], "r²SCAN+rVV10": [12.0, 12.0, 11.9], "optB88-vdW": [11.9, 11.9, 11.8], "RPBE": [10.5, 10.7, 10.9], "range": [1.5, 1.3, 1.0], "range_without_RPBE": [0.1, 0.1, 0.1]}}, "backward": {"rev-vdW-DF2_zero_point_change_to_the_top_eV": -0.06, "rev-vdW-DF2_prefactor_over_the_top_at_300_°C_per_s": "5.5e+12", "log10_rate_constant_per_s": {"rev-vdW-DF2": [0.8, 2.9, 4.4], "r²SCAN+rVV10": [-0.3, 2.0, 3.7], "optB88-vdW": [0.0, 2.3, 3.9], "RPBE": [0.9, 3.0, 4.5], "range": [1.2, 1.0, 0.8], "range_without_RPBE": [1.1, 0.9, 0.7]}}, "from_the_gas": {"about": "Of an ideal gas that is trapped at every collision, and then either leaves or takes this step, on 15 sites a nm².", "collisions_per_site_and_s_at_10_Pa": [18000.0, 16000.0, 15000.0], "log10_chance_per_collision": {"rev-vdW-DF2": [-0.2, -0.4, -0.5], "r²SCAN+rVV10": [-0.1, -0.2, -0.3], "optB88-vdW": [-0.2, -0.3, -0.5], "RPBE": [-3.5, -3.2, -3.0], "range": [3.4, 3.0, 2.7], "range_without_RPBE": [0.1, 0.2, 0.2]}}}, "in_rev-vdW-DF2": {"apart": {"HF*": "F to 1 Al", "F*": "F to 1 Al", "H*": "H to 1 Al and 2 Ni"}, "along_the_path": {"before": {"eV_against_the_top_on_the_structures_mesh": -0.1, "parting_F1–H2_Å": 0.96, "bonded": "F to 1 Al"}, "top": {"eV_against_the_top_on_the_structures_mesh": 0.0, "parting_F1–H2_Å": 1.14, "bonded": "F to 1 Al"}, "after": {"eV_against_the_top_on_the_structures_mesh": -1.02, "parting_F1–H2_Å": 2.67, "bonded": "F to 1 Al; H to 1 Al and 1 Ni"}}, "at_the_top": {"bonds_to_the_slab_Å": {"F1–Al(s)": [1.95]}, "own_bonds_Å": {"F1–H2": 1.14}, "bader_charge_e": -0.4, "bader_charges_e": {"F1": -0.79, "H2": 0.39}, "work_function_eV": {"clean": 4.89, "with_it": 5.01}, "largest_move_of_a_slab_atom_Å": 0.14, "wavenumbers_cm-1": "679i 81 191 385 458 1186", "structure_Å": "F1 0.00 0.00 1.96; H2 -0.41 0.92 1.43; Al(s) 0.30 -0.57 0.13"}}, "notes": ["No barrier was sought between the gas and its adsorbed state."], "run_times": ["a search for a fragment's poses with the learned potential PET-MAD (66 atoms): 156 s on 16 vCPUs (AMD EPYC).", "a search for a step's saddles with the learned potential PET-MAD (66 atoms): 1,613 s on 16 vCPUs (AMD EPYC).", "rev-vdW-DF2 search for a saddle and its ends in our DFT code, with the learned potential PET-MAD choosing the steps (66 atoms): 467 s on 16 vCPUs (AMD EPYC).", "rev-vdW-DF2 relaxation of a slab in our DFT code (64 atoms): 23 s on 16 vCPUs (AMD EPYC).", "rev-vdW-DF2 single point on a slab in our DFT code, with a search for lower electronic states, 3 runs (64 to 66 atoms): 11 to 233 s each on 16 vCPUs (AMD EPYC).", "r²SCAN+rVV10 single point on a slab in our DFT code, with a search for lower electronic states, 2 runs (64 to 66 atoms): 71 to 130 s each on 16 vCPUs (AMD EPYC).", "optB88-vdW single point on a slab in our DFT code, with a search for lower electronic states, 2 runs (64 to 66 atoms): 18 to 38 s each on 16 vCPUs (AMD EPYC).", "RPBE single point on a slab in our DFT code, with a search for lower electronic states, 2 runs (64 to 66 atoms): 17 to 39 s each on 16 vCPUs (AMD EPYC).", "searches for saddles and their ends with a learned potential, and not DFT (66 atoms): 17 s on one shared H100.", "rev-vdW-DF2 force constants of an adsorbate by finite differences in our DFT code (66 atoms): 151 s on 16 vCPUs (AMD EPYC)."]}